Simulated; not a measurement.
{"formula": "Zn(NH3)CO3", "space_group": "Pna2_1", "property": "point defect", "of": {"defect": "O vacancy", "site_is_one_of": [["O", "4a", 0.0148, 0.1065, 0.7241], ["O", "4a", 0.1606, 0.7188, 0.3731], ["O", "4a", 0.218, 0.9687, 0.1745]]}, "method": {"name": "r²SCAN+rVV10 supercell at one k-point, searched from several starting structures in PBEsol, corrected for its size, and set against HSE06's band edges", "program": "VASP 6.6.1, with our DFT code for the band edges and the permittivity, and pydefect 0.10.1 for the correction", "known_error": "Seven anion vacancies' levels were 0.6 eV from measured ones on average; formation energies were 0.5 eV off for Schottky and Frenkel pairs, nearly all in halides, and a like calculation of neutral oxygen vacancies was 0.8 eV off."}, "notes": ["Charges from +2 to −2 were calculated, in a supercell of 72 atoms whose images lie 9.2 Å apart. There, at one mean-value k-point, away from Γ, VASP relaxed ten defect structures with PBEsol, and then, with r²SCAN+rVV10, the best at each charge that the defect held. A relaxation stops, often at its first step in the second functional, once it is predicted to gain under 4 meV more in the first or 8 meV in the second, and that gain is counted. One that runs out of steps may have up to 50 meV left. The size correction (after Kumagai and Oba) uses a static permittivity of 4.5 to 5.2 by axis.", "Only the nearest neighbours are listed, so longer bonds may be left out.", "The remaining notes are on the crystal's structure and ground state.", "The gap in r²SCAN+rVV10 is typically 20 to 30% too narrow, by our tests."], "caution": "Some of these results are doubtful; see the notes after them.", "values": {"stable_charges": null, "transition_levels": null, "formation_energy_with_fermi_level_at_valence_band_top_eV": null, "formation_energy_with_fermi_level_in_mid_gap_eV": null}, "structure": {"cell": {"a": 9.197, "b": 7.544, "c": 5.256}, "sites": [["Zn", "4a", 0.1426, 0.1825, 0], ["C", "4a", 0.122, 0.8616, 0.2578], ["O", "4a", 0.0148, 0.1065, 0.7241], ["O", "4a", 0.1606, 0.7188, 0.3731], ["O", "4a", 0.218, 0.9687, 0.1745], ["N", "4a", 0.0607, 0.3455, 0.2605], ["H", "4a", 0.0446, 0.6304, 0.7112], ["H", "4a", 0.0612, 0.2818, 0.4321], ["H", "4a", 0.11, 0.4654, 0.2861]], "relaxed_in": "r²SCAN+rVV10", "starting_structure": "a calculated one from the Materials Project"}, "ground_state": {"method": "r²SCAN+rVV10", "program": "our DFT code", "energy_above_hull_meV_per_atom": 3, "magnetic_order": "none"}, "notes_on_the_results": {"notes": ["The band edges are HSE06's, by our DFT code, 5.8 eV apart. Aligned by the mean electrostatic potential, HSE06's valence-band top lies 0.92 eV below r²SCAN+rVV10's, and its conduction-band bottom 0.55 eV above r²SCAN+rVV10's, whose gap is 4.33 eV with the supercell's settings. Unless it is said below, a deep level stays put while those edges move, so its depth changes by that edge's shift.", "The defect's levels aren't settled, since at a charge of −2 the whole cell rearranged. Started from the same rearrangement, the perfect supercell gains nothing that matters in PBEsol, so the rearrangement is the defect's own, and reaches too far for this cell.", "The study goes on without counting those runs of the defect, so none of the numbers below is settled. That leaves no calculated state at a charge of −2, though one there may be stable. It may lie far lower, so any formation energy below may be far too high, and any charge beyond those that were calculated is a guess. As the Fermi level rises through the gap, the defect's charge goes from +2 to 0. (+2/0) lies 1.59 eV above the valence-band top and 4.21 eV below the conduction-band bottom. It takes more than one electron at once (negative U), and there the charge +1 lies 0.17 eV higher.", "At a charge of +2, its nearest C (at first 1.29 Å away) moves about 0.25 Å outwards. At a charge of 0, its nearest C (at first 1.29 Å away) moves about 0.1 Å inwards.", "Formation energy, not settled: 1.47 eV with the Fermi level in mid-gap (−1.72 eV at the valence-band top and 1.47 eV at the conduction-band bottom), with a chemical potential, counted from the element at 0 K, of −2.39 eV for O, in equilibrium with elemental C, solid ZnO from the Materials Project, solid ZnCO₃ from the Materials Project, solid NH₄CH₂O₂N from the Materials Project and solid (NH₄)₂CO₃·H₂O from OQMD. By these energies the crystal can't form from H₂, N₂ and O₂ at 1000 K and 1 bar (−0.71 eV for H, −1.03 eV for N and −1.10 eV for O), so, of the growths that its competing phases allow, the one that needs the least of those gases is taken, whether or not it is the best. Where the energy is below zero, the defect would form until it had moved the Fermi level. These energies put the crystal 3 meV per atom above its competing phases of other formulas, which is within the functional's error, so it is taken as level with them, which narrows the chemical potentials' range or fixes them.", "At a charge of +2 the defect can capture an electron from the conduction-band bottom, which frees 4.04 eV. Its luminescence isn't settled, since its levels aren't, so these numbers are only for information. The atoms then move, by 10.8 amu^½ Å in mass-weighted distance, and give 2.61 eV to phonons, so the emission peaks at 1.43 eV. Of that relaxation, 0.38 eV is the correction for the cell's size, mostly for the ions' polarisation beyond it. The motion and its forces are only those within the cell. By the forces that set off that motion, the phonons' mean energy is 20 meV, and so the Huang–Rhys factor is 129. That makes the band 0.54 eV wide at half its height in the cold, and 0.89 eV at 300 K. The two states' parabolas cross 0.20 eV up, which is the classical barrier to capture without light. Any error in HSE06's gap passes into these energies. This capture is at the level (+2/+1), 1.76 eV above the valence-band top and 4.04 eV below the conduction-band bottom. That isn't among the levels above, since the state at a charge of +1 misses being stable by 0.17 eV where it comes nearest. In that state, with one unpaired electron and 73% of the atoms' spin on one C and two O, one O atom nearby moves 1.1 Å, to lie between two empty sites, and then has 1 C at 1.24 Å.", "At a charge of −2 at least one starting structure didn't settle, or rearranged the whole cell, and is left out. It didn't settle on every site, so a lower one may have been missed.", "These further numbers aren't settled. A state at a charge of −2 isn't counted, since the whole cell rearranged. If it is counted, then by r²SCAN+rVV10's own states, at +2, +1, 0, −1 and −2, the uncounted state at a charge of −2 misses being stable by 0.05 eV."]}, "run_times": {"this_property": ["Our DFT code, r²SCAN single point (36 atoms, 45 k-points): 16 s on 4 vCPUs (AMD EPYC).", "Our DFT code, r²SCAN single point (36 atoms, 120 k-points): 16 s on 16 vCPUs (AMD EPYC).", "Our DFT code, r²SCAN single point with band energies (36 atoms, 45 k-points, bands at 54 k-points): 19 s on 16 vCPUs (AMD EPYC).", "Our DFT code, r²SCAN single point with band energies (36 atoms, 45 k-points, bands at 4 k-points): 25 s on 4 vCPUs (AMD EPYC).", "Our DFT code, HSE06 single point (36 atoms, 18 k-points): 58 s on 16 vCPUs (AMD EPYC).", "Our DFT code, r²SCAN single point with band energies (36 atoms, 64 k-points, bands at 4 k-points): 11 s on 16 vCPUs (AMD EPYC).", "Our DFT code, r²SCAN DFPT Γ-point phonons, permittivity and Born charges with their ground state (36 atoms, 45 k-points, further k-points of its own for the field's response): 84 s on 16 vCPUs (AMD EPYC).", "pydefect, finite-size charge corrections, 16 runs: 2 to 4 s each on 4 vCPUs (AMD EPYC), summing to 38 s.", "Its runs, timed or not, include those on the perfect crystal, and any on an element, but not those behind its hull of competing phases."]}}